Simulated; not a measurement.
{"formula": "CuCd2(PO4)2", "space_group": "P-1", "property": "a calculation that gave no result", "of": {"calculation": "magnetocrystalline anisotropy", "settings": {"functional": "r2SCAN", "self-consistent": false}}, "method": {"name": "magnetocrystalline anisotropy, for the crystal as relaxed in r²SCAN+U (U = 3 eV on Cu)", "program": "dft"}, "notes": ["The remaining notes are on the crystal's structure and ground state.", "In our tests on ten oxides and oxychlorides of divalent Cu, the gap in r²SCAN with a U missed measured ones by 0.4 eV on average, and was from 1.0 too narrow to 0.4 too wide.", "r²SCAN+U can choose the wrong magnetic order, or give one to a crystal that really has none."], "caution": "The crystal's structure or ground state is in some doubt; see the notes after the results.", "structure": {"cell": {"a": 4.787, "b": 5.613, "c": 6.75, "alpha": 74.46, "beta": 86.45, "gamma": 70.13}, "sites": [["Cu", "1a", 0, 0, 0], ["Cd", "2i", 0.2958, 0.2812, 0.3103], ["P", "2i", 0.3726, 0.3175, 0.7873], ["O", "2i", 0.2043, 0.6033, 0.6769], ["O", "2i", 0.2304, 0.2242, 0.9934], ["O", "2i", 0.309, 0.694, 0.1632], ["O", "2i", 0.3788, 0.1332, 0.6526]], "relaxed_in": "r²SCAN+U (U = 3 eV on Cu)", "starting_structure": "a measured one from the Crystallography Open Database"}, "ground_state": {"method": "r²SCAN+U", "program": "dft", "energy_above_hull_meV_per_atom": 0, "magnetic_order": "antiferromagnetic", "kind_of_order_is_decided_in_this_method": false}, "notes_on_the_results": {"notes": ["The anisotropy is not settled, since second variation couldn't be solved, and self-consistent runs alone aren't made for an order of so low a symmetry. The finest k-mesh has 30 points, with a smearing of 0.05 eV.", "The remaining notes are on the crystal's structure and ground state.", "The magnetic order is undecided, since the lowest states are too close to rank with confidence.", "The gap depends on the order: in r²SCAN+U and on the same k-points, another state, with a net moment of 1.0 μB per formula unit, has a gap that is 0.09 eV narrower."]}, "run_times": {"this_calculation": ["r²SCAN single point with force-theorem magnetic anisotropy, stopped by an error (26 atoms, 30 k-points, spin-polarised): 44 s on 16 vCPUs (AMD EPYC).", "r²SCAN single point (26 atoms, 30 k-points, spin-polarised): 14 s on 16 vCPUs (AMD EPYC).", "pymatgen, Ewald sums of magnetic dipoles: 1 s on 4 vCPUs (Intel Xeon).", "Together these used 16 vCPU-minutes."]}}